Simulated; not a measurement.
{"formula": "NaInO2", "space_group": "R-3m", "property": "relaxed structure and ground state", "method": {"name": "revPBE+D3", "program": "dft", "in_general": "The crystal is relaxed with density functional theory in a plane-wave PAW code, using revPBE+D3, with spin. That is revPBE, a GGA functional, with the D3(BJ) correction for dispersion forces. DFT starts from a learned potential's guess (PET-MAD or PET-OMat) where that lies near the starting structure, and from the starting structure too where the guess goes far. A few collinear magnetic orders are tried wherever a moment survives, and the relaxation keeps the starting symmetry unless such an order lowers it. All this is at 0 K, for perfectly ordered crystals, without zero-point energy, spin–orbit coupling or a Hubbard U."}, "structure": {"cell": {"a": 3.255, "c": 16.353}, "sites": [["Na", "3a", 0, 0, 0], ["In", "3b", 0, 0, 0.5], ["O", "6c", 0, 0, 0.2393]], "relaxed_in": "revPBE+D3", "starting_structure": "a calculated one from the Materials Project", "before_relaxation": {"space_group": "R-3m", "cell": {"a": 3.246, "c": 16.278}, "sites": [["Na", "3a", 0, 0, 0], ["In", "3b", 0, 0, 0.5], ["O", "6c", 0, 0, 0.2384]]}}, "values": {"volume_Å3_per_atom": 12.5, "density_g_per_cm3": 5.64, "formation_energy_eV_per_atom": -1.693, "band_gap_eV": 2.15, "least_direct_gap_eV": 2.23, "magnetic_order": "none"}, "notes_on_the_results": {"notes": ["Relaxed NaInO₂: space group R-3m, 4 atoms in the primitive cell, 12.50 Å³ per atom, 5.64 g/cm³", "Neighbours: Na has 6 O at 2.43 Å [NaO₆ octahedron, angles 84 to 96°]. In has 6 O at 2.22 Å [InO₆ octahedron, angles 86 to 94°]. O has 3 In at 2.22 Å and 3 Na at 2.43 Å. The shortest Na–Na distance is 3.25 Å, In–In 3.25 Å and Na–In 3.31 Å.", "Formation energy: −1.693 eV per atom, from bcc Na (space group Im-3m), fcc In (space group Fm-3m, not its usual form) and O₂ molecules.", "Magnetism: no moments survive from a start with parallel spins.", "Band gap (revPBE+D3): 2.15 eV, indirect, from the zone-boundary point k = (0, 0, 1.5) to Γ. The least direct gap is 2.23 eV, at Γ. Here k is in the reciprocal axes of the conventional cell."]}, "run_times": {"this_calculation": ["revPBE+D3 single point, 2 runs (4 atoms): 4 s (196 k-points, spin-polarised) and 4 s (864 k-points) on 4 vCPUs (AMD EPYC).", "revPBE+D3 relaxation (4 atoms, 196 k-points, 6 steps): 5 s on 4 vCPUs (AMD EPYC).", "revPBE+D3 single point with band energies, 2 runs (4 atoms, 196 k-points): 3 s (bands at 150 k-points) and 3 s (bands at 18 k-points) on 4 vCPUs (AMD EPYC).", "s-dftd3, D3 dispersion energies at several volumes (4 atoms): 1 s on 4 vCPUs (AMD EPYC).", "Together these used 80 vCPU-seconds."]}}